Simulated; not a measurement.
{"formula": "MgV3O8", "space_group": "C2/c", "property": "infrared spectrum", "method": {"name": "r²SCAN+U (U = 1 eV on V), from the harmonic vibrations at Γ and the Born charges, with those charges from Berry phases, and with the electronic permittivity in HSE06", "program": "dft", "known_error": "In our tests of r²SCAN on 200 measured infrared and Raman lines of 41 crystals, half of the frequencies were within 1.6% and nine in ten within 7%, soft ones worst, but no intensity was compared with a measurement; none of those tests was on a magnet."}, "notes": ["In our tests HSE06's electronic permittivity was 5% below the measured one in MnO, and 7 to 25% below PBEsol+U's in four oxides.", "By symmetry, the optical modes are 36Ag + 36Bg, seen in Raman spectra alone; and 35Au + 34Bu, seen in infrared spectra alone.", "Only a few kinds of bond are examined in naming a mode's motion, so it may also stretch others.", "The lines are at their harmonic, transverse frequencies. Stability away from Γ wasn't calculated. Intensities are areas, averaged over directions and for a mole of the formula as it's written. A relative one has the largest as 100, and is null where symmetry forbids the line. Brackets give the direction of the field that is absorbed. Only the main shares of the kinetic energy are given.", "The remaining notes are on the crystal's structure and ground state.", "r²SCAN+U can choose the wrong magnetic order, or give one to a crystal that really has none.", "A U can give moments to a compound with one d electron that really has none, as it does the metal SrVO₃, and VO₂, whose ions really pair."], "caution": "The crystal's structure or ground state is in some doubt; see the notes after the results.", "values": {"infrared_active_lines": 69, "strongest_line_cm-1": 730, "its_intensity_km_per_mol": 2731, "total_intensity_km_per_mol": 13698, "highest_polar_longitudinal_frequency_cm-1": 1062, "lines": [{"frequency_cm-1": 62, "symmetry": "Ag", "relative_intensity": null, "raman_active": true, "kinetic_energy": "O 47%, V 45%"}, {"frequency_cm-1": 67, "symmetry": "Bg", "relative_intensity": null, "raman_active": true, "kinetic_energy": "V 52%, O 44%"}, {"frequency_cm-1": 75, "symmetry": "Bu (⊥ b)", "relative_intensity": 0, "raman_active": false, "kinetic_energy": "O 48%, V 44%"}, {"frequency_cm-1": 75, "symmetry": "Bg", "relative_intensity": null, "raman_active": true, "kinetic_energy": "O 67%, V 26%"}, {"frequency_cm-1": 81, "symmetry": "Au (∥ b)", "relative_intensity": 0, "raman_active": false, "kinetic_energy": "O 58%, V 39%"}, {"frequency_cm-1": 92, "symmetry": "Bg", "relative_intensity": null, "raman_active": true, "kinetic_energy": "O 61%, V 34%"}, {"frequency_cm-1": 94, "symmetry": "Au (∥ b)", "relative_intensity": 0, "raman_active": false, "kinetic_energy": "O 74%, V 24%"}, {"frequency_cm-1": 98, "symmetry": "Ag", "relative_intensity": null, "raman_active": true, "kinetic_energy": "O 52%, V 45%"}, {"frequency_cm-1": 107, "symmetry": "Au (∥ b)", "relative_intensity": 0, "raman_active": false, "kinetic_energy": "O 77%, V 20%"}, {"frequency_cm-1": 109, "symmetry": "Ag", "relative_intensity": null, "raman_active": true, "kinetic_energy": "O 46%, V 46%"}, {"frequency_cm-1": 109, "symmetry": "Bu (⊥ b)", "relative_intensity": 1, "raman_active": false, "kinetic_energy": "O 81%, V 17%"}, {"frequency_cm-1": 111, "symmetry": "Ag", "relative_intensity": null, "raman_active": true, "kinetic_energy": "O 48%, V 47%"}, {"frequency_cm-1": 114, "symmetry": "Bg", "relative_intensity": null, "raman_active": true, "kinetic_energy": "V 54%, O 44%"}, {"frequency_cm-1": 120, "symmetry": "Bu (⊥ b)", "relative_intensity": 0, "raman_active": false, "kinetic_energy": "O 78%, V 19%"}, {"frequency_cm-1": 125, "symmetry": "Bg", "relative_intensity": null, "raman_active": true, "kinetic_energy": "O 71%, V 27%"}, {"frequency_cm-1": 126, "symmetry": "Ag", "relative_intensity": null, "raman_active": true, "kinetic_energy": "O 69%, V 25%"}, {"frequency_cm-1": 127, "symmetry": "Au (∥ b)", "relative_intensity": 0, "raman_active": false, "kinetic_energy": "V 54%, O 42%"}, {"frequency_cm-1": 138, "symmetry": "Ag", "relative_intensity": null, "raman_active": true, "kinetic_energy": "O 47%, V 29%, Mg 24%"}, {"frequency_cm-1": 142, "symmetry": "Ag", "relative_intensity": null, "raman_active": true, "kinetic_energy": "O 61%, V 28%"}, {"frequency_cm-1": 145, "symmetry": "Bg", "relative_intensity": null, "raman_active": true, "kinetic_energy": "O 40%, V 37%, Mg 23%"}, {"frequency_cm-1": 153, "symmetry": "Bu (⊥ b)", "relative_intensity": 2, "raman_active": false, "kinetic_energy": "O 51%, V 34%"}, {"frequency_cm-1": 154, "symmetry": "Au (∥ b)", "relative_intensity": 0, "raman_active": false, "kinetic_energy": "V 41%, O 39%, Mg 20%"}, {"frequency_cm-1": 157, "symmetry": "Bg", "relative_intensity": null, "raman_active": true, "kinetic_energy": "O 52%, V 34%"}, {"frequency_cm-1": 160, "symmetry": "Ag", "relative_intensity": null, "raman_active": true, "kinetic_energy": "O 75%"}, {"frequency_cm-1": 165, "symmetry": "Au (∥ b)", "relative_intensity": 0, "raman_active": false, "kinetic_energy": "O 83%, V 15%"}, {"frequency_cm-1": 166, "symmetry": "Bu (⊥ b)", "relative_intensity": 0, "raman_active": false, "kinetic_energy": "O 79%"}, {"frequency_cm-1": 168, "symmetry": "Bg", "relative_intensity": null, "raman_active": true, "kinetic_energy": "O 62%, V 32%"}, {"frequency_cm-1": 180, "symmetry": "Bg", "relative_intensity": null, "raman_active": true, "kinetic_energy": "O 58%, V 25%, Mg 17%"}, {"frequency_cm-1": 183, "symmetry": "Bu (⊥ b)", "relative_intensity": 0, "raman_active": false, "kinetic_energy": "O 46%, V 42%"}, {"frequency_cm-1": 187, "symmetry": "Au (∥ b)", "relative_intensity": 0, "raman_active": false, "kinetic_energy": "V 48%, Mg 29%, O 23%"}, {"frequency_cm-1": 193, "symmetry": "Ag", "relative_intensity": null, "raman_active": true, "kinetic_energy": "O 61%, V 30%"}, {"frequency_cm-1": 197, "symmetry": "Bg", "relative_intensity": null, "raman_active": true, "kinetic_energy": "O 53%, Mg 33%"}, {"frequency_cm-1": 201, "symmetry": "Bu (⊥ b)", "relative_intensity": 0, "raman_active": false, "kinetic_energy": "O 51%, V 35%"}, {"frequency_cm-1": 211, "symmetry": "Au (∥ b)", "relative_intensity": 0, "raman_active": false, "kinetic_energy": "O 65%, Mg 18%, V 18%"}, {"frequency_cm-1": 212, "symmetry": "Bu (⊥ b)", "relative_intensity": 3, "raman_active": false, "kinetic_energy": "Mg 44%, V 30%, O 27%"}, {"frequency_cm-1": 217, "symmetry": "Ag", "relative_intensity": null, "raman_active": true, "kinetic_energy": "O 54%, Mg 27%, V 19%"}, {"frequency_cm-1": 221, "symmetry": "Au (∥ b)", "relative_intensity": 0, "raman_active": false, "kinetic_energy": "O 59%, V 25%, Mg 17%"}, {"frequency_cm-1": 224, "symmetry": "Bu (⊥ b)", "relative_intensity": 2, "raman_active": false, "kinetic_energy": "O 75%, V 18%"}, {"frequency_cm-1": 226, "symmetry": "Bg", "relative_intensity": null, "raman_active": true, "kinetic_energy": "O 81%"}, {"frequency_cm-1": 230, "symmetry": "Au (∥ b)", "relative_intensity": 0, "raman_active": false, "kinetic_energy": "O 52%, Mg 25%, V 22%"}, {"frequency_cm-1": 235, "symmetry": "Au (∥ b)", "relative_intensity": 0, "raman_active": false, "kinetic_energy": "O 57%, V 26%, Mg 17%"}, {"frequency_cm-1": 235, "symmetry": "Ag", "relative_intensity": null, "raman_active": true, "kinetic_energy": "O 55%, Mg 29%, V 17%"}, {"frequency_cm-1": 236, "symmetry": "Bu (⊥ b)", "relative_intensity": 4, "raman_active": false, "kinetic_energy": "O 56%, Mg 23%, V 21%"}, {"frequency_cm-1": 247, "symmetry": "Bu (⊥ b)", "relative_intensity": 4, "raman_active": false, "kinetic_energy": "O 84%"}, {"frequency_cm-1": 252, "symmetry": "Ag", "relative_intensity": null, "raman_active": true, "kinetic_energy": "O 72%, V 20%"}, {"frequency_cm-1": 252, "symmetry": "Bg", "relative_intensity": null, "raman_active": true, "kinetic_energy": "O 63%, V 20%, Mg 18%"}, {"frequency_cm-1": 256, "symmetry": "Ag", "relative_intensity": null, "raman_active": true, "kinetic_energy": "O 78%, V 18%"}, {"frequency_cm-1": 265, "symmetry": "Bu (⊥ b)", "relative_intensity": 0, "raman_active": false, "kinetic_energy": "O 72%, V 23%"}, {"frequency_cm-1": 266, "symmetry": "Ag", "relative_intensity": null, "raman_active": true, "kinetic_energy": "O 79%, V 19%"}, {"frequency_cm-1": 267, "symmetry": "Au (∥ b)", "relative_intensity": 5, "raman_active": false, "kinetic_energy": "O 79%, V 17%"}, {"frequency_cm-1": 267, "symmetry": "Bg", "relative_intensity": null, "raman_active": true, "kinetic_energy": "O 84%"}, {"frequency_cm-1": 268, "symmetry": "Au (∥ b)", "relative_intensity": 0, "raman_active": false, "kinetic_energy": "O 80%, V 15%"}, {"frequency_cm-1": 275, "symmetry": "Bg", "relative_intensity": null, "raman_active": true, "kinetic_energy": "O 62%, V 35%"}, {"frequency_cm-1": 277, "symmetry": "Bg", "relative_intensity": null, "raman_active": true, "kinetic_energy": "O 85%"}, {"frequency_cm-1": 287, "symmetry": "Bu (⊥ b)", "relative_intensity": 6, "raman_active": false, "kinetic_energy": "O 87%"}, {"frequency_cm-1": 290, "symmetry": "Au (∥ b)", "relative_intensity": 3, "raman_active": false, "kinetic_energy": "O 83%, V 17%"}, {"frequency_cm-1": 300, "symmetry": "Ag", "relative_intensity": null, "raman_active": true, "kinetic_energy": "O 71%, V 27%"}, {"frequency_cm-1": 309, "symmetry": "Au (∥ b)", "relative_intensity": 3, "raman_active": false, "kinetic_energy": "O 67%, V 28%"}, {"frequency_cm-1": 310, "symmetry": "Bu (⊥ b)", "relative_intensity": 12, "raman_active": false, "kinetic_energy": "O 66%, V 33%"}, {"frequency_cm-1": 315, "symmetry": "Bg", "relative_intensity": null, "raman_active": true, "kinetic_energy": "O 63%, V 35%"}, {"frequency_cm-1": 317, "symmetry": "Ag", "relative_intensity": null, "raman_active": true, "kinetic_energy": "O 82%"}, {"frequency_cm-1": 318, "symmetry": "Ag", "relative_intensity": null, "raman_active": true, "kinetic_energy": "O 60%, V 38%"}, {"frequency_cm-1": 318, "symmetry": "Bg", "relative_intensity": null, "raman_active": true, "kinetic_energy": "O 78%, V 21%"}, {"frequency_cm-1": 319, "symmetry": "Bu (⊥ b)", "relative_intensity": 0, "raman_active": false, "kinetic_energy": "O 80%, V 15%"}, {"frequency_cm-1": 323, "symmetry": "Au (∥ b)", "relative_intensity": 2, "raman_active": false, "kinetic_energy": "O 71%, V 29%"}, {"frequency_cm-1": 325, "symmetry": "Bu (⊥ b)", "relative_intensity": 4, "raman_active": false, "kinetic_energy": "O 82%, V 18%"}, {"frequency_cm-1": 335, "symmetry": "Au (∥ b)", "relative_intensity": 3, "raman_active": false, "kinetic_energy": "O 74%, V 25%"}, {"frequency_cm-1": 342, "symmetry": "Bg", "relative_intensity": null, "raman_active": true, "kinetic_energy": "O 47%, V 28%, Mg 25%"}, {"frequency_cm-1": 345, "symmetry": "Bu (⊥ b)", "relative_intensity": 3, "raman_active": false, "kinetic_energy": "O 68%, V 18%"}, {"frequency_cm-1": 345, "symmetry": "Ag", "relative_intensity": null, "raman_active": true, "kinetic_energy": "O 94%"}, {"frequency_cm-1": 350, "symmetry": "Ag", "relative_intensity": null, "raman_active": true, "kinetic_energy": "O 54%, V 40%"}, {"frequency_cm-1": 350, "symmetry": "Bu (⊥ b)", "relative_intensity": 2, "raman_active": false, "kinetic_energy": "O 65%, V 35%"}, {"frequency_cm-1": 351, "symmetry": "Bg", "relative_intensity": null, "raman_active": true, "kinetic_energy": "O 69%, V 25%"}, {"frequency_cm-1": 354, "symmetry": "Au (∥ b)", "relative_intensity": 2, "raman_active": false, "kinetic_energy": "O 82%"}, {"frequency_cm-1": 358, "symmetry": "Au (∥ b)", "relative_intensity": 0, "raman_active": false, "kinetic_energy": "O 78%, V 18%"}, {"frequency_cm-1": 365, "symmetry": "Ag", "relative_intensity": null, "raman_active": true, "kinetic_energy": "O 63%, V 23%"}, {"frequency_cm-1": 370, "symmetry": "Bg", "relative_intensity": null, "raman_active": true, "kinetic_energy": "O 75%, V 18%"}, {"frequency_cm-1": 378, "symmetry": "Bu (⊥ b)", "relative_intensity": 36, "raman_active": false, "kinetic_energy": "V 49%, O 46%"}, {"frequency_cm-1": 378, "symmetry": "Au (∥ b)", "relative_intensity": 7, "raman_active": false, "kinetic_energy": "O 61%, Mg 28%"}, {"frequency_cm-1": 379, "symmetry": "Bg", "relative_intensity": null, "raman_active": true, "kinetic_energy": "O 75%, V 19%"}, {"frequency_cm-1": 380, "symmetry": "Ag", "relative_intensity": null, "raman_active": true, "kinetic_energy": "O 59%, Mg 27%"}, {"frequency_cm-1": 386, "symmetry": "Bg", "relative_intensity": null, "raman_active": true, "kinetic_energy": "O 74%, V 21%"}, {"frequency_cm-1": 388, "symmetry": "Au (∥ b)", "relative_intensity": 3, "raman_active": false, "kinetic_energy": "O 62%, V 35%"}, {"frequency_cm-1": 391, "symmetry": "Bu (⊥ b)", "relative_intensity": 0, "raman_active": false, "kinetic_energy": "O 72%"}, {"frequency_cm-1": 392, "symmetry": "Ag", "relative_intensity": null, "raman_active": true, "kinetic_energy": "O 78%, V 18%"}, {"frequency_cm-1": 394, "symmetry": "Bg", "relative_intensity": null, "raman_active": true, "kinetic_energy": "O 78%, V 19%"}, {"frequency_cm-1": 394, "symmetry": "Bu (⊥ b)", "relative_intensity": 2, "raman_active": false, "kinetic_energy": "O 71%, Mg 19%"}, {"frequency_cm-1": 398, "symmetry": "Bu (⊥ b)", "relative_intensity": 15, "raman_active": false, "kinetic_energy": "O 69%, V 21%"}, {"frequency_cm-1": 400, "symmetry": "Ag", "relative_intensity": null, "raman_active": true, "kinetic_energy": "O 68%, V 26%"}, {"frequency_cm-1": 401, "symmetry": "Bg", "relative_intensity": null, "raman_active": true, "kinetic_energy": "O 56%, Mg 25%, V 19%"}, {"frequency_cm-1": 404, "symmetry": "Au (∥ b)", "relative_intensity": 0, "raman_active": false, "kinetic_energy": "O 51%, Mg 26%, V 23%"}, {"frequency_cm-1": 422, "symmetry": "Au (∥ b)", "relative_intensity": 7, "raman_active": false, "kinetic_energy": "Mg 59%, O 28%"}, {"frequency_cm-1": 422, "symmetry": "Ag", "relative_intensity": null, "raman_active": true, "kinetic_energy": "Mg 57%, O 29%"}, {"frequency_cm-1": 422, "symmetry": "Bu (⊥ b)", "relative_intensity": 3, "raman_active": false, "kinetic_energy": "Mg 47%, O 38%, V 16%"}, {"frequency_cm-1": 424, "symmetry": "Bg", "relative_intensity": null, "raman_active": true, "kinetic_energy": "Mg 49%, O 33%, V 18%"}, {"frequency_cm-1": 431, "symmetry": "Bu (⊥ b)", "relative_intensity": 0, "raman_active": false, "kinetic_energy": "O 78%"}, {"frequency_cm-1": 431, "symmetry": "Ag", "relative_intensity": null, "raman_active": true, "kinetic_energy": "O 63%, Mg 19%, V 17%"}, {"frequency_cm-1": 438, "symmetry": "Bg", "relative_intensity": null, "raman_active": true, "kinetic_energy": "O 81%"}, {"frequency_cm-1": 439, "symmetry": "Au (∥ b)", "relative_intensity": 0, "raman_active": false, "kinetic_energy": "O 88%"}, {"frequency_cm-1": 449, "symmetry": "Au (∥ b)", "relative_intensity": 1, "raman_active": false, "kinetic_energy": "O 87%"}, {"frequency_cm-1": 452, "symmetry": "Ag", "relative_intensity": null, "raman_active": true, "kinetic_energy": "O 96%"}, {"frequency_cm-1": 475, "symmetry": "Bg", "relative_intensity": null, "raman_active": true, "kinetic_energy": "O 78%, V 18%"}, {"frequency_cm-1": 485, "symmetry": "Ag", "relative_intensity": null, "raman_active": true, "kinetic_energy": "O 76%, V 22%"}, {"frequency_cm-1": 489, "symmetry": "Bu (⊥ b)", "relative_intensity": 1, "raman_active": false, "kinetic_energy": "O 83%"}, {"frequency_cm-1": 494, "symmetry": "Bu (⊥ b)", "relative_intensity": 4, "raman_active": false, "kinetic_energy": "V 55%, O 43%"}, {"frequency_cm-1": 506, "symmetry": "Au (∥ b)", "relative_intensity": 14, "raman_active": false, "kinetic_energy": "O 87%"}, {"frequency_cm-1": 510, "symmetry": "Au (∥ b)", "relative_intensity": 0, "raman_active": false, "kinetic_energy": "V 59%, O 41%"}, {"frequency_cm-1": 527, "symmetry": "Bg", "relative_intensity": null, "raman_active": true, "kinetic_energy": "O 53%, V 43%"}, {"frequency_cm-1": 528, "symmetry": "Ag", "relative_intensity": null, "raman_active": true, "kinetic_energy": "O 53%, V 45%"}, {"frequency_cm-1": 697, "symmetry": "Bg", "relative_intensity": null, "raman_active": true, "kinetic_energy": "O 75%, V 25%", "motion": "stretches V–O"}, {"frequency_cm-1": 703, "symmetry": "Ag", "relative_intensity": null, "raman_active": true, "kinetic_energy": "O 72%, V 28%", "motion": "stretches V–O"}, {"frequency_cm-1": 725, "symmetry": "Au (∥ b)", "relative_intensity": 3, "raman_active": false, "kinetic_energy": "O 67%, V 33%", "motion": "stretches V–O"}, {"frequency_cm-1": 730, "symmetry": "Bu (⊥ b)", "relative_intensity": 100, "raman_active": false, "kinetic_energy": "O 64%, V 36%", "motion": "stretches V–O"}, {"frequency_cm-1": 761, "symmetry": "Ag", "relative_intensity": null, "raman_active": true, "kinetic_energy": "O 70%, V 30%", "motion": "stretches V–O"}, {"frequency_cm-1": 768, "symmetry": "Bu (⊥ b)", "relative_intensity": 36, "raman_active": false, "kinetic_energy": "O 83%, V 17%", "motion": "stretches V–O"}, {"frequency_cm-1": 777, "symmetry": "Bg", "relative_intensity": null, "raman_active": true, "kinetic_energy": "O 67%, V 33%", "motion": "stretches V–O"}, {"frequency_cm-1": 780, "symmetry": "Au (∥ b)", "relative_intensity": 28, "raman_active": false, "kinetic_energy": "O 72%, V 28%", "motion": "stretches V–O"}, {"frequency_cm-1": 795, "symmetry": "Au (∥ b)", "relative_intensity": 29, "raman_active": false, "kinetic_energy": "O 70%, V 29%", "motion": "stretches V–O"}, {"frequency_cm-1": 799, "symmetry": "Bu (⊥ b)", "relative_intensity": 12, "raman_active": false, "kinetic_energy": "O 69%, V 31%", "motion": "stretches V–O"}, {"frequency_cm-1": 807, "symmetry": "Ag", "relative_intensity": null, "raman_active": true, "kinetic_energy": "O 71%, V 29%", "motion": "stretches V–O"}, {"frequency_cm-1": 807, "symmetry": "Bg", "relative_intensity": null, "raman_active": true, "kinetic_energy": "O 69%, V 31%", "motion": "stretches V–O"}, {"frequency_cm-1": 823, "symmetry": "Ag", "relative_intensity": null, "raman_active": true, "kinetic_energy": "O 70%, V 30%", "motion": "stretches V–O"}, {"frequency_cm-1": 851, "symmetry": "Bu (⊥ b)", "relative_intensity": 28, "raman_active": false, "kinetic_energy": "O 73%, V 27%", "motion": "stretches V–O"}, {"frequency_cm-1": 861, "symmetry": "Au (∥ b)", "relative_intensity": 0, "raman_active": false, "kinetic_energy": "O 75%, V 25%", "motion": "stretches V–O"}, {"frequency_cm-1": 875, "symmetry": "Bg", "relative_intensity": null, "raman_active": true, "kinetic_energy": "O 84%, V 15%", "motion": "stretches V–O"}, {"frequency_cm-1": 897, "symmetry": "Bg", "relative_intensity": null, "raman_active": true, "kinetic_energy": "O 70%, V 29%", "motion": "stretches V–O"}, {"frequency_cm-1": 899, "symmetry": "Ag", "relative_intensity": null, "raman_active": true, "kinetic_energy": "O 78%, V 21%", "motion": "stretches V–O"}, {"frequency_cm-1": 907, "symmetry": "Au (∥ b)", "relative_intensity": 27, "raman_active": false, "kinetic_energy": "O 81%, V 19%", "motion": "stretches V–O"}, {"frequency_cm-1": 910, "symmetry": "Bu (⊥ b)", "relative_intensity": 10, "raman_active": false, "kinetic_energy": "O 82%, V 18%", "motion": "stretches V–O"}, {"frequency_cm-1": 923, "symmetry": "Bg", "relative_intensity": null, "raman_active": true, "kinetic_energy": "O 86%", "motion": "stretches V–O"}, {"frequency_cm-1": 938, "symmetry": "Bu (⊥ b)", "relative_intensity": 28, "raman_active": false, "kinetic_energy": "O 87%", "motion": "stretches V–O"}, {"frequency_cm-1": 943, "symmetry": "Ag", "relative_intensity": null, "raman_active": true, "kinetic_energy": "O 88%", "motion": "stretches V–O"}, {"frequency_cm-1": 951, "symmetry": "Au (∥ b)", "relative_intensity": 3, "raman_active": false, "kinetic_energy": "O 86%", "motion": "stretches V–O"}, {"frequency_cm-1": 976, "symmetry": "Ag", "relative_intensity": null, "raman_active": true, "kinetic_energy": "O 79%, V 21%", "motion": "stretches V–O"}, {"frequency_cm-1": 977, "symmetry": "Bu (⊥ b)", "relative_intensity": 18, "raman_active": false, "kinetic_energy": "O 78%, V 21%", "motion": "stretches V–O"}, {"frequency_cm-1": 985, "symmetry": "Bg", "relative_intensity": null, "raman_active": true, "kinetic_energy": "O 81%, V 19%", "motion": "stretches V–O"}, {"frequency_cm-1": 1013, "symmetry": "Bu (⊥ b)", "relative_intensity": 6, "raman_active": false, "kinetic_energy": "O 83%, V 17%", "motion": "stretches V–O"}, {"frequency_cm-1": 1016, "symmetry": "Au (∥ b)", "relative_intensity": 13, "raman_active": false, "kinetic_energy": "O 81%, V 19%", "motion": "stretches V–O"}, {"frequency_cm-1": 1016, "symmetry": "Bg", "relative_intensity": null, "raman_active": true, "kinetic_energy": "O 82%, V 18%", "motion": "stretches V–O"}, {"frequency_cm-1": 1017, "symmetry": "Ag", "relative_intensity": null, "raman_active": true, "kinetic_energy": "O 82%, V 18%", "motion": "stretches V–O"}, {"frequency_cm-1": 1053, "symmetry": "Au (∥ b)", "relative_intensity": 0, "raman_active": false, "kinetic_energy": "O 81%, V 19%", "motion": "stretches V–O"}]}, "structure": {"cell": {"a": 10.349, "b": 8.544, "c": 13.737, "beta": 101.5}, "sites": [["Mg", "8f", 0.216, 0.0647, 0.3516], ["V", "8f", 0.0161, 0.2569, 0.8882], ["V", "8f", 0.079, 0.2504, 0.1452], ["V", "8f", 0.2206, 0.4287, 0.3681], ["O", "8f", 0.0737, 0.2668, 0.0202], ["O", "8f", 0.079, 0.417, 0.8451], ["O", "8f", 0.0795, 0.0977, 0.8521], ["O", "8f", 0.0874, 0.2526, 0.344], ["O", "8f", 0.1559, 0.2504, 0.6422], ["O", "8f", 0.1627, 0.0813, 0.1846], ["O", "8f", 0.1646, 0.4055, 0.1973], ["O", "8f", 0.2478, 0.0571, 0.5117]], "relaxed_in": "r²SCAN+U (U = 1 eV on V)", "starting_structure": "a calculated one from the Alexandria database"}, "ground_state": {"method": "r²SCAN+U", "program": "dft", "energy_above_hull_meV_per_atom": 4, "magnetic_order": "antiferromagnetic", "kind_of_order_is_decided_in_this_method": false}, "notes_on_the_results": {"notes": ["The Born charges, as means over directions and each element's atoms, are 2.64 for Mg, 4.45 for V and −2.00 for O. A line's dipole needn't follow from the mean Born charges, since their principal values run from 3.33 to 5.39 for V and from −5.47 to −0.49 for O.", "The remaining notes are on the crystal's structure and ground state.", "The magnetic order is undecided, since the lowest states are too close to rank with confidence.", "The gap depends on the order: in r²SCAN+U and on the same k-points, another state, with a net moment of 1.0 μB per formula unit, has a gap that is 0.06 eV narrower."]}, "run_times": {"this_property": ["r²SCAN+U finite-difference Γ-point phonons with their ground state (48 atoms, 30 k-points, spin-polarised): 83 min on 16 vCPUs (AMD EPYC).", "r²SCAN+U single point with Berry-phase polarisation, 73 runs (48 atoms, 75 k-points, spin-polarised): 77 s to 3.6 min each on 16 vCPUs, summing to 2.5 h.", "HSE06 single point (48 atoms, 9 k-points, spin-polarised): 11 min on 16 vCPUs (AMD EPYC).", "HSE06 DFPT permittivity and Born charges with their ground state (48 atoms, 9 k-points, further k-points of its own for the field's response, spin-polarised): 16 min on 32 vCPUs (AMD EPYC).", "Together these used 74 vCPU-hours."]}}